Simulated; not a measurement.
{"formula": "YbBeH4", "space_group": "C2/c", "property": "plasma frequency and Fermi velocity", "method": {"name": "r²SCAN", "program": "The DFT code and BoltzTraP2 26.3.1", "known_error": "In our tests on 28 metals, its plasma frequencies missed the measured ones by 13% in the median and were mostly too high, most of all in the magnets Fe and FeSn, at 1.7 and 2.6 times the measured."}, "notes": ["BoltzTraP2 interpolated the bands from 1488 irreducible k-points. The sums over the Fermi surface are at 300 K, without spin–orbit coupling. The plasma frequency is Drude's, unscreened. All electrons are taken to have one mean free path λ, which isn't calculated. Correlations that make electrons heavier are left out.", "The remaining notes are on the crystal's structure and ground state.", "r²SCAN binds trivalent Yb too weakly, by about 0.6 eV for each Yb atom beyond its usual error, and divalent YbCl₂ by 0.4, in our tests against measurement."], "caution": "Some of these results are doubtful; see the notes after them.", "structure": {"cell": {"a": 4.092, "b": 11.081, "c": 4.744, "beta": 98.64}, "sites": [["Yb", "4e", 0, 0.133, 0.25], ["Be", "4e", 0, 0.3965, 0.25], ["H", "8f", 0.0297, 0.3167, 0.0098], ["H", "8f", 0.22, 0.0363, 0.6397]], "relaxed_in": "r²SCAN", "starting_structure": "a guess, made by putting other elements into another crystal's structure, and relaxing or resizing it with learned potentials"}, "values": {"plasma_frequency_eV": 0.68, "rms_fermi_velocity_1e5_m_per_s": 1.4, "resistivity_times_mean_free_path_1e-16_ohm_m2": 188, "lowest_plasma_frequency_eV": 0.57, "highest_plasma_frequency_eV": 0.86, "resistivity_times_mean_free_path_along_best_axis_1e-16_ohm_m2": 136, "resistivity_times_mean_free_path_along_worst_axis_1e-16_ohm_m2": 264}, "ground_state": {"method": "r²SCAN", "program": "dft", "energy_above_hull_meV_per_atom": 0, "magnetic_order": "none"}, "notes_on_the_results": {"notes": ["The plasma frequency is 0.86 eV at 11° from the normal to the ab plane, 0.59 at 11° from a and 0.57 along b, with a root mean square of 0.68. On their own k-mesh, these sums have 0.081 states per eV and atom at the Fermi level.", "The resistivity times λ is 136 × 10⁻¹⁶ Ω m² along c, 211 normal to the bc plane and 264 along b, with a harmonic mean of 188.", "r²SCAN puts ytterbium's filled 4f states too high, so the real crystal may be a semiconductor, with no Fermi surface.", "In this method it has few carriers, whose number rests on a slight overlap of the bands, so these figures are only rough.", "The remaining notes are on the crystal's structure and ground state.", "r²SCAN puts ytterbium's filled 4f states too high, which often closes a gap. In that functional the crystal's electrons nearly fill whole bands, so the real one may well be a semiconductor.", "Spin–orbit coupling takes the ground state's density of states at the Fermi level from 0.10 to 1.21 per eV per atom. So large a change may come from a sharp peak, and is then unreliable."]}, "run_times": {"this_property": ["r²SCAN single point with band energies, 5 runs (12 atoms, 450 k-points): from 5 s (bands at 320 k-points) to 13 s (bands at 1,488 k-points) on 16 vCPUs, summing to 38 s.", "BoltzTraP2, band interpolation and Boltzmann transport, 3 runs (12 atoms, 15 bands): from 7 s (223 irreducible k-points) to 16 s (1,488 irreducible k-points) on 4 vCPUs (AMD EPYC), summing to 31 s.", "Together these used 12 vCPU-minutes."]}}